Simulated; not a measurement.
{"formula": "MoAt3", "space_group": "P6_3/mcm", "property": "refractive index and optical absorption", "method": {"name": "r²SCAN+rVV10 by independent particles, moved to HSE06's gap, without excitons, local fields, phonons or spin–orbit coupling", "program": "dft", "known_error": "In our test on PbTe, whose gap spin–orbit coupling nearly closes, this method falsely made it a solar cell of 28% efficiency."}, "notes": ["Spin–orbit coupling, which is left out, may change the gap and this spectrum.", "The onsets share the error of HSE06's gap. In our one test on a magnet of a 4d or 5d metal HSE06's gap was about 2 eV wider than the measured one, and in 44 magnetic insulators of 3d metals it missed by 0.7 eV on average.", "The remaining notes are on the crystal's structure and ground state.", "Nearly all the compounds of At from which the hull is built are copies of like elements' compounds, so a missing competing phase is likelier than usual.", "Spin–orbit coupling, left out unless a result names it, is strong in At. In our r²SCAN tests it raised four astatides' formation energies by 0.2 eV per At atom, lowered KAtF₄'s by as much, and narrowed the astatides' gaps by up to 0.9 eV.", "Without a U, the gap in r²SCAN+rVV10 of a compound with moments on an open d shell can be several times too narrow.", "With spin–orbit coupling a gap in r²SCAN+rVV10 is usually too narrow, so it needn't be nearer the real one than the gap without.", "r²SCAN+rVV10 can choose the wrong magnetic order, or give one to a crystal that really has none."], "caution": "Some of these results are doubtful; see the notes after them.", "structure": {"cell": {"a": 7.31, "c": 6.687}, "sites": [["Mo", "2b", 0, 0, 0], ["At", "6g", 0.3229, 0, 0.25]], "relaxed_in": "r²SCAN+rVV10", "starting_structure": "a guess, made by putting other elements into another crystal's structure, with its cell estimated from like compounds, by learned potentials and a fit to DFT's volumes"}, "values": {"refractive_index_at_long_wavelengths": 2.71, "electronic_permittivity": 7.36, "refractive_index_at_589_nm": 3.34, "refractive_index_at_589_nm_by_polarisation": {"across c": 3.16, "along c": 3.68}, "birefringence_at_long_wavelengths": 0.242, "birefringence_at_589_nm": 0.532, "abbe_number": null, "onset_of_direct_absorption_at_1_per_μm_eV": 2.18, "onset_above_band_gap_eV": 0.05, "onset_of_direct_absorption_at_10_per_μm_eV": 2.3, "direct_absorption_at_589_nm_per_μm": 0, "efficiency_of_an_ideal_solar_cell_0.5_μm_thick_by_direct_absorption_percent": 18.7}, "ground_state": {"method": "r²SCAN+rVV10", "program": "dft", "energy_above_hull_meV_per_atom": 33, "magnetic_order": "antiferromagnetic"}, "notes_on_the_results": {"notes": ["Spin–orbit coupling takes much of r²SCAN+rVV10's gap, so this spectrum, which lacks it, may be far from the real one.", "Every transition is moved up by 0.45 eV, which makes the least direct gap 2.13 eV, as in HSE06. That is also its band gap.", "The transition across r²SCAN+rVV10's least direct gap is weak: its Kane energy 2|p|²/m is 0.57 eV, as a mean over polarisations (0.86 across c and 0.00 along c). The first transition at that point whose mean Kane energy is 1 eV or more lies 0.62 eV higher.", "The polarisations' onsets lie close together: their spread, from where one reaches 1 per μm to where all do, is 0.04 eV.", "Up to 9 eV, the mean ε₂, smoothed by 0.1 eV, has peaks of 8.0 at 2.7 eV, 7.7 at 3.7 eV, 7.7 at 4.8 eV and 5.1 at 6.2 eV.", "The mean index rises by 0.6397 from 656 to 486 nm, for an Abbe number of 3.7, which doesn't count, since the crystal absorbs at or near those wavelengths.", "Sunlight (AM1.5G) offers 11.9 mA/cm² above the band gap of 2.13 eV, of which a film 500 nm thick on a mirror, with no reflection at its front, absorbs 11.1. With only the radiative loss of a perfect absorber with that gap, a film's efficiency would be 18.7%.", "In a magnet one shift for all transitions is crude, and those within an ion's own shell, which colour many such crystals, are missing. Local fields would lower the index and the absorption most for light polarised perpendicular to its chains. With At, spin–orbit coupling could lower the edge by anything from almost nothing to about 1.2 eV, and no value from this spectrum is corrected for that. If p, d or f levels of At form a band edge, spin–orbit coupling mixes them, which can brighten a weak or forbidden transition, though not one that parity forbids.", "The order of its spins splits polarisations that the given structure makes alike, so the spread of the onsets is unsure, and the birefringence may owe something to that order.", "The remaining notes are on the crystal's structure and ground state.", "The ground state's band edges weren't searched for again with spin–orbit coupling, so its gap with that may be too wide."]}, "run_times": {"this_property": ["HSE06 single point with band energies (16 atoms, 18 k-points, bands at 7 k-points, spin-polarised): 2.1 min on 32 vCPUs (AMD EPYC).", "r²SCAN+rVV10 single point with independent-particle optics, 2 runs (16 atoms, 64 k-points, spin-polarised): 31 s (1 k-point for the optics, 55 empty bands) and 19 min (124 empty bands, k·p interpolation between the k-points) on 16 vCPUs (AMD EPYC).", "Together these used 6.5 vCPU-hours."]}}